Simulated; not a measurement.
{"material": "amorphous Si₆₀P₂₆La₁₄ oxide", "family": "silicate glasses and oxynitrides", "design": {"base": "Si", "second": "La", "second_percent": 14, "third": "P", "third_percent": 26, "fourth": null, "fourth_percent": 0, "nitrogen": 0}, "nominal_atomic_percent": {"La": 4.58, "O": 67.32, "P": 8.5, "Si": 19.61}, "method": "The learned potential PET-MAD-S 1.6 cooled 6 melts of about 100 atoms (starting temperature 3800 to 4300 K) at 84 to 96 K/ps, with its pressure corrected to DFT's, to 45% of their starting temperature, and then to 300 K in a few ps. r²SCAN+rVV10 then relaxed each glass's atoms and volume at 0 K. Springs kept the hot anions from pairing. So fast a quench leaves more disorder than a real glass has, and the composition may really crystallise or unmix. VASP then calculated the cells in r²SCAN+rVV10 at one k-point, without spin. A cell counts as relaxed if no force is over 0.15 eV/Å. A learned potential proposes how the ions follow a strain or a field, and directions in which it slides are pinned. That can leave one cell's modulus a fifth too high. The moduli are Voigt's averages, an upper bound. Neighbours are counted within 1.32 times the cation's usual distance to its three nearest anions, and their means are over the cations. The mean bond length averages each kind of bond's median. The formation energy is from the elements' crystals and molecules, whose runs had their own cutoff and k-meshes, with no correction. ε∞ and the Born charges are plain r²SCAN's. The spectrum is VASP's r²SCAN+U, with a U of 3 eV on La's 4f shell, in Dudarev's form. It is of independent electrons on a 2×2×2 mesh, with the empty bands raised by HSE06's shift from r²SCAN+U's levels. Tauc's line is fitted where α is 30,000 to 200,000 per cm, and no gap is given where it ends well below the cells' lowest transitions. The index is at 633 nm, from ε∞ in a finite field, with that spectrum's dispersion.", "check_against_measurements": {"summary": "Against measurements on dense films and bulk glasses of oxides and oxynitrides, this method's mean error, and its root-mean-square error in a change, were: density 1% low and 5% (45 cases); Young's modulus 18% low and 21% (29 cases); index 1% high and 3% (34 cases); dielectric constant κ 3% low and 37% (76 cases); Tauc gap 13% low and 23% (31 cases, and 1 with no value). Over amorphous materials of all sorts, they were 1% high and 2% for 50 bond lengths, and 1% high and 13% for 53 coordination numbers. No formation energy or thermal conductivity was compared. Those cases had no U on La, so the Tauc gap and the index with it haven't been compared with measurements.", "properties": {"density": {"bar": "met", "least_change_taken_as_resolved": "12%"}, "Young's modulus": {"bar": "missed, with an error in a change of 21% (23% among films), against a bar of 11% and 64% for predicting no change", "least_change_taken_as_resolved": "26%"}, "refractive index": {"bar": "missed, with an error in a change of 4.1% among films, against a bar of 3.5% and 19% for predicting no change", "least_change_taken_as_resolved": "7%"}, "dielectric constant κ": {"bar": "missed, with an error in a change of 37% (45% among films), against a bar of 15% and 90% for predicting no change", "least_change_taken_as_resolved": "57%"}, "Tauc gap": {"bar": "missed, with an error in a change of 23%, against a bar of 9% and 39% for predicting no change", "least_change_taken_as_resolved": "26%"}, "mean bond length": {"bar": "missed, with an error in a change of 2.7% among films, against a bar of 2% and 22% for predicting no change", "least_change_taken_as_resolved": "4%"}, "mean coordination number": {"bar": "missed, with an error in a change of 13% (15% among films), against a bar of 10% and 69% for predicting no change", "least_change_taken_as_resolved": "17%"}}}, "density_g_per_cm3": {"mean": 2.87, "standard_error": 0.056, "cells": 6}, "youngs_modulus_gpa": {"mean": 55.726, "standard_error": 4.184, "cells": 6}, "refractive_index": {"mean": 1.562, "standard_error": 0.012, "cells": 4}, "static_dielectric_constant": {"mean": 5.848, "standard_error": 0.257, "cells": 4}, "tauc_gap_ev": {"mean": 6.972, "standard_error": 0.127, "cells": 4}, "mean_coordination": {"mean": 4.352, "standard_error": 0.044, "cells": 6}, "mean_bond_length_angstrom": {"mean": 1.773, "standard_error": 0.013, "cells": 6}, "formation_energy_ev_per_atom": {"mean": -2.902, "standard_error": 0.004, "cells": 6}, "reuss_lower_bound_on_youngs_modulus_gpa": 46.415, "neighbours": {"La": {"O": {"number": 6.333, "median_distance_angstrom": 2.463}}, "O": {"La": {"number": 0.423, "median_distance_angstrom": 2.463}, "P": {"number": 0.505, "median_distance_angstrom": 1.543}, "Si": {"number": 1.183, "median_distance_angstrom": 1.624}}, "P": {"O": {"number": 4.0, "median_distance_angstrom": 1.543}}, "Si": {"O": {"number": 4.051, "median_distance_angstrom": 1.624}}}, "spectrum": {"note": "Near and below the gap it includes the defect states that so fast a quench leaves.", "photon_energy_ev": [6.0, 6.5, 7.0, 7.5, 8.0, 8.5, 9.0, 9.5, 10.0], "epsilon_2": [0.0, 0.003, 0.036, 0.134, 0.342, 0.747, 1.099, 1.318, 1.529]}, "notes_on_the_results": {"remarks": ["HSE06's highest filled and lowest empty levels at Γ, which may be a defect's, lie 6.10, 5.77, 6.11, 6.27 eV apart in the cells. It puts the six levels on each side of the gap 1.20 eV further apart, on average, than r²SCAN+U does.", "Tauc's line is fitted to the cells' mean r²SCAN+U spectrum of independent electrons, raised by that much, where α is 30,000 to 200,000 cm⁻¹. α first reaches 10,000 cm⁻¹ at 7.10 eV and 100,000 cm⁻¹ at 8.20 eV.", "The cells' own indices are 1.576, 1.588, 1.545, 1.540, and those cells' mean density is 2.912 g/cm³."]}, "run_times": ["melt and quench on the learned potential PET-MAD-S 1.6 (with VASP's single points, to correct its pressure), 6 runs (98 to 104 atoms): 5,772 to 11,095 s each on 4 vCPUs (AMD EPYC).", "r²SCAN+rVV10 relaxation in VASP, 6 runs (98 to 104 atoms): 341 to 1,230 s each on 16 vCPUs (AMD EPYC, Intel Xeon).", "r²SCAN response to a field in VASP, 4 runs (98 to 104 atoms): 1,299 to 3,366 s each on 16 vCPUs (AMD EPYC, Intel Xeon).", "r²SCAN response to a field in VASP (again, by damped steps, as the Born charges had missed their sum rule), 3 runs (98 to 104 atoms): 1,577 to 2,624 s each on 16 vCPUs (AMD EPYC, Intel Xeon).", "r²SCAN+rVV10 force constants in VASP, 4 runs (98 to 104 atoms): 582 to 738 s each on 16 vCPUs (AMD EPYC, Intel Xeon).", "r²SCAN+rVV10 elastic constants in VASP, 6 runs (98 to 104 atoms): 847 to 2,124 s each on 16 vCPUs (AMD EPYC, Intel Xeon).", "HSE06 levels in VASP, 4 runs (98 to 104 atoms): 146 to 261 s each on 16 vCPUs (AMD EPYC, Intel Xeon).", "r²SCAN+U levels in VASP, 4 runs (98 to 104 atoms): 161 to 268 s each on 4 vCPUs (AMD EPYC, Intel Xeon).", "r²SCAN+U optical spectrum in VASP, 4 runs (98 to 104 atoms): 613 to 879 s each on 16 vCPUs (AMD EPYC)."]}